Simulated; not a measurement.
{"material": "amorphous SiO₂/largely crystalline HfO₂ with an oxide layer of 75% Al and 25% Zr", "family": "dipole layers between amorphous silica and largely crystalline hafnia", "design": {"dopant": "Al", "codopant": "Zr", "share": 25}, "added_cations_1e14_per_cm2": {"Al": 5.44, "Zr": 1.81}, "method": "Learned potentials made this structure. NEP89 quenched the two films, and PET-MAD relaxed them, and then, with every mass set to 25 u, melted the middle of the stack at 5000 K, held it at 3200 K for 4.5 ps, cooled it to 1400 K in 9 ps and then to 100 K, and relaxed it. r²SCAN at 500 eV (PAW, Γ point, dipole correction) then relaxed it for up to 12 steps, towards 0.12 eV/Å. Atoms tagged 0 stayed where the potentials put them, and those tagged 2 moved as one body. The undoped stacks' and crystalline oxides' values were calculated beforehand in the DFT code, with the same PAW files. A threshold shift is the vacuum step of a blank, which is the same stack with a layer of HfO₂, less this stack's.", "check_against_measurements": "This method missed its check: for six elements, differences between mean shifts were 0.32 V off, where 0.25 was allowed and predicting no change gives 0.44. That supports a large change's direction, and not its size. The other quantities are unchecked. Measured with Al alone, in other stacks: +40 mV for each 10¹⁴/cm² (Suarez-Segovia et al., IEEE Electron Device Letters), and +0.12 V for 0.56 nm of its oxide (Zheng et al., IEEE Transactions on Electron Devices, 2022). No measured shift was compared for Zr.", "limits": "There is no silicon channel, gate metal or fixed charge, and the layer was put at the interface by hand. The potentials have no explicit long-range electrostatics. PET-MAD's energies favour large dipoles more than r²SCAN's do, so it probably exaggerates differences between layers. The slab's free faces can set its gap. The melt's height is fixed by an assumed volume for each oxide, which the added thickness mostly repeats.", "note": "This is one small glass. Its step scatters from glass to glass by 0.6 to 1.2 V, depending on the layer, so only the mean of many is a prediction. A state's shares are as the DFT code divides it among the atoms, and another division would give other shares.", "zero_of_the_shifts": "The blank only adds HfO₂ to HfO₂, which should shift nothing, yet its vacuum step lies 0.26 ± 0.05 V from that of the stack with no layer, for an unknown cause. So the zero of these shifts is unsure by about that much, and those from the blank were mostly more negative than the measured ones.", "threshold_shift_of_all_cells_V": {"mean": 0.137, "standard_error": 0.077, "cells": 126, "mean_from_the_stack_with_no_layer": 0.397}, "r2SCAN": {"vacuum_step_hafnia_less_silica_eV": -1.203, "slab_gap_eV": 4.261, "highest_filled_state_shares": {"O": 0.94, "Si": 0.0, "Hf": 0.05, "Zr": 0.0, "Al": 0.0}, "lowest_empty_state_shares": {"O": 0.4, "Si": 0.0, "Hf": 0.59, "Zr": 0.0, "Al": 0.0}, "threshold_shift_V": 0.101, "largest_force_left_eV_per_angstrom": 0.126, "dopants": {"Al": {"effective_coordination_number": 4.38, "oxygen_bond_angstrom": 1.817, "share_of_its_oxygens_on_Si": 0.26, "share_of_its_oxygens_on_Hf": 0.7}, "Zr": {"effective_coordination_number": 3.88, "oxygen_bond_angstrom": 1.986, "share_of_its_oxygens_on_Si": 0.14, "share_of_its_oxygens_on_Hf": 0.57}}, "Si_O_Si_bridges": 43, "oxygens_on_one_Si": 10, "O_O_bonds": 0}, "structure_from_the_learned_potentials": {"cell_angstrom": [10.5, 10.5, 29.0], "elements": "O Si O Si O O Si Si O Si O Si O O O O Si O O O O Si Si O O O Si O O O O O Si O O O O Si O O O O Si O O Si Si Si O O O Si O O Si O O O O O O Si Si O O O O O Si Si Si Si O O O O O Hf O Hf O Hf O O O O Hf O O O Hf O O O Hf Hf O O O O O Hf O O O Hf O O O O O Hf Hf Hf Hf Hf Hf O O Hf O O O O Hf Hf O Hf O O Hf O Hf O O O O Hf Hf Hf O O O O O Zr Al O O Al Al Zr O Al O O O O O O Al Al O O O", "tags": "110001111000001110101000011001101010100010010100000011001001111111111100121211121111221212211211111221221222122112122122212212122222111122121211111111111111111111111", "positions_angstrom": [[1.051, 8.359, 10.804], [6.865, 1.906, 11.431], [5.775, 4.204, 5.738], [0.482, 7.724, 6.382], [7.397, 4.171, 7.748], [2.82, 3.77, 10.159], [2.043, 0.948, 11.857], [3.346, 8.972, 12.623], [6.7, 3.296, 12.423], [7.151, 4.893, 6.301], [1.87, 5.605, 8.617], [2.647, 4.184, 8.627], [4.549, 8.046, 6.639], [10.038, 4.964, 7.613], [6.888, 2.425, 9.881], [6.476, 5.301, 10.779], [6.379, 6.767, 10.043], [0.224, 9.252, 5.837], [7.795, 7.498, 9.622], [6.677, 8.81, 7.752], [5.925, 0.778, 12.077], [1.114, 0.074, 6.29], [10.056, 5.0, 5.982], [2.691, 8.866, 8.543], [0.391, 0.531, 7.658], [0.546, 1.478, 12.172], [3.04, 3.766, 11.743], [0.072, 7.45, 7.957], [1.223, 1.496, 5.509], [10.415, 5.616, 10.141], [5.555, 2.447, 19.558], [8.544, 4.627, 5.477], [2.288, 9.205, 10.071], [0.797, 4.043, 5.501], [0.832, 5.969, 15.17], [3.434, 2.932, 5.793], [6.959, 9.96, 10.273], [5.918, 7.465, 7.27], [4.088, 4.281, 7.892], [10.306, 6.548, 5.499], [3.566, 8.891, 11.002], [8.363, 1.619, 7.843], [0.286, 5.98, 8.638], [9.801, 3.694, 11.607], [2.669, 10.062, 6.343], [5.982, 4.804, 12.241], [9.507, 0.617, 8.465], [7.537, 9.067, 9.098], [5.611, 6.534, 8.563], [2.092, 7.518, 6.33], [8.942, 9.605, 8.57], [4.738, 3.371, 6.695], [0.022, 6.393, 12.464], [9.885, 1.452, 9.833], [7.131, 2.637, 8.233], [1.788, 3.089, 7.755], [1.661, 4.506, 12.368], [5.706, 2.26, 7.466], [6.842, 6.506, 6.333], [3.627, 8.302, 17.826], [5.792, 7.718, 11.179], [9.836, 2.056, 11.3], [3.78, 4.594, 16.41], [2.705, 3.884, 15.363], [4.359, 4.534, 12.237], [10.378, 8.818, 13.25], [2.456, 10.315, 12.912], [2.033, 0.313, 10.343], [0.813, 7.847, 12.381], [0.228, 5.042, 11.604], [1.808, 2.898, 6.117], [3.081, 8.616, 6.977], [9.03, 8.106, 19.484], [1.927, 9.002, 23.519], [5.392, 7.793, 19.503], [5.427, 9.0, 23.515], [7.206, 8.282, 17.824], [0.128, 6.854, 19.354], [8.896, 5.462, 19.899], [3.678, 2.602, 23.081], [4.111, 0.537, 17.683], [3.7, 1.512, 19.444], [7.086, 0.36, 18.201], [5.176, 10.476, 19.912], [3.68, 4.072, 21.69], [7.179, 4.071, 21.699], [6.846, 5.84, 15.488], [1.936, 6.559, 23.463], [1.838, 7.92, 19.534], [0.177, 4.075, 21.702], [7.177, 2.598, 23.085], [0.133, 0.084, 18.048], [4.729, 3.358, 16.957], [8.927, 6.558, 23.47], [3.558, 6.829, 19.277], [3.166, 1.458, 16.191], [8.937, 0.64, 19.84], [2.334, 7.745, 13.011], [1.758, 5.408, 19.823], [1.931, 3.751, 23.51], [7.181, 1.346, 21.499], [5.458, 9.436, 18.073], [3.686, 6.6, 21.504], [0.17, 1.349, 21.504], [2.063, 0.136, 19.689], [5.43, 5.189, 21.987], [0.175, 9.32, 21.705], [7.18, 6.598, 21.508], [8.959, 9.761, 16.059], [3.676, 9.32, 21.698], [8.925, 3.749, 23.519], [8.8, 8.808, 14.421], [0.42, 1.491, 19.448], [3.679, 7.851, 23.091], [1.818, 9.358, 17.835], [0.177, 7.854, 23.098], [8.927, 5.19, 21.994], [2.098, 2.732, 20.1], [5.428, 1.306, 23.451], [7.177, 7.85, 23.095], [3.676, 1.345, 21.499], [0.049, 3.33, 18.654], [7.179, 9.318, 21.7], [5.429, 6.556, 23.464], [8.738, 9.719, 18.042], [0.176, 2.602, 23.089], [5.389, 5.301, 19.725], [5.428, 10.434, 21.982], [0.179, 6.601, 21.513], [8.925, 9.001, 23.523], [1.926, 10.437, 21.987], [5.425, 3.748, 23.511], [7.22, 6.925, 19.324], [4.476, 1.448, 14.744], [8.426, 1.632, 11.992], [7.839, 3.084, 18.735], [1.926, 1.31, 23.455], [8.926, 10.438, 21.988], [6.016, 3.967, 18.38], [1.93, 5.191, 21.989], [10.025, 5.628, 17.698], [8.923, 1.307, 23.462], [0.376, 7.954, 17.372], [3.038, 5.167, 17.782], [3.024, 2.213, 12.138], [8.37, 2.91, 14.09], [10.262, 6.647, 16.292], [8.653, 6.995, 15.383], [7.249, 5.539, 17.73], [6.177, 9.345, 11.793], [1.826, 3.916, 18.771], [5.886, 0.14, 14.455], [4.817, 9.171, 13.203], [7.234, 1.502, 19.592], [4.877, 5.685, 15.917], [10.288, 3.345, 14.452], [7.618, 1.29, 14.661], [7.564, 4.074, 15.474], [2.356, 2.455, 17.773], [2.094, 10.346, 16.13], [1.16, 4.41, 14.618], [9.096, 4.337, 18.521], [7.307, 9.265, 13.262], [6.491, 5.66, 13.508], [5.729, 9.566, 16.026]]}, "structure_after_r2SCAN": {"cell_angstrom": [10.5, 10.5, 29.0], "elements": "O Si O Si O O Si Si O Si O Si O O O O Si O O O O Si Si O O O Si O O O O O Si O O O O Si O O O O Si O O Si Si Si O O O Si O O Si O O O O O O Si Si O O O O O Si Si Si Si O O O O O Hf O Hf O Hf O O O O Hf O O O Hf O O O Hf Hf O O O O O Hf O O O Hf O O O O O Hf Hf Hf Hf Hf Hf O O Hf O O O O Hf Hf O Hf O O Hf O Hf O O O O Hf Hf Hf O O O O O Zr Al O O Al Al Zr O Al O O O O O O Al Al O O O", "tags": "110001111000001110101000011001101010100010010100000011001001111111111100121211121111221212211211111221221222122112122122212212122222111122121211111111111111111111111", "positions_angstrom": [[0.999, 8.282, 10.713], [6.764, 1.933, 11.408], [5.775, 4.204, 5.738], [0.482, 7.724, 6.382], [7.397, 4.171, 7.748], [2.739, 3.738, 10.151], [1.927, 0.907, 11.831], [3.255, 8.951, 12.588], [6.593, 3.316, 12.404], [7.151, 4.893, 6.301], [1.87, 5.605, 8.617], [2.647, 4.184, 8.627], [4.549, 8.046, 6.639], [10.038, 4.964, 7.613], [6.863, 2.462, 9.866], [6.402, 5.342, 10.822], [6.344, 6.781, 10.04], [0.224, 9.252, 5.837], [7.779, 7.505, 9.654], [6.677, 8.81, 7.752], [5.803, 0.8, 11.991], [1.114, 0.074, 6.29], [10.056, 5.0, 5.982], [2.691, 8.866, 8.543], [0.391, 0.531, 7.658], [0.445, 1.448, 12.178], [2.939, 3.711, 11.733], [0.072, 7.45, 7.957], [1.223, 1.496, 5.509], [10.368, 5.595, 10.11], [5.096, 1.849, 19.219], [8.544, 4.627, 5.477], [2.211, 9.193, 10.035], [0.797, 4.043, 5.501], [0.711, 5.735, 15.014], [3.434, 2.932, 5.793], [6.922, 10.002, 10.212], [5.918, 7.465, 7.27], [4.088, 4.281, 7.892], [10.306, 6.548, 5.499], [3.48, 8.932, 10.976], [8.363, 1.619, 7.843], [0.286, 5.98, 8.638], [9.696, 3.672, 11.524], [2.669, 10.062, 6.343], [5.85, 4.824, 12.26], [9.507, 0.617, 8.465], [7.537, 9.067, 9.098], [5.611, 6.534, 8.563], [2.092, 7.518, 6.33], [8.942, 9.605, 8.57], [4.738, 3.371, 6.695], [-0.067, 6.371, 12.412], [9.834, 1.422, 9.85], [7.131, 2.637, 8.233], [1.788, 3.089, 7.755], [1.527, 4.42, 12.349], [5.706, 2.26, 7.466], [6.842, 6.506, 6.333], [3.116, 7.758, 17.483], [5.678, 7.784, 11.062], [9.737, 2.032, 11.31], [3.505, 4.202, 16.156], [2.537, 3.589, 14.99], [4.239, 4.502, 12.199], [10.305, 8.816, 13.096], [2.337, 10.279, 12.898], [1.901, 0.286, 10.318], [0.751, 7.811, 12.294], [0.121, 5.008, 11.567], [1.808, 2.898, 6.117], [3.081, 8.616, 6.977], [8.485, 7.577, 19.174], [1.411, 8.445, 23.176], [4.942, 7.24, 19.127], [4.911, 8.443, 23.172], [6.746, 7.508, 17.284], [-0.341, 6.344, 19.063], [8.456, 4.917, 19.58], [3.162, 2.045, 22.739], [3.559, -0.054, 17.357], [3.207, 0.978, 19.106], [6.606, -0.317, 17.956], [4.608, 9.901, 19.566], [3.164, 3.515, 21.348], [6.663, 3.514, 21.357], [6.565, 5.826, 15.552], [1.42, 6.002, 23.121], [1.365, 7.401, 19.221], [-0.339, 3.518, 21.36], [6.661, 2.041, 22.743], [-0.374, -0.376, 17.7], [4.394, 2.915, 16.661], [8.411, 6.001, 23.128], [3.072, 6.294, 18.941], [2.719, 0.944, 15.838], [8.451, 0.061, 19.51], [2.259, 7.702, 12.94], [1.25, 4.875, 19.474], [1.415, 3.194, 23.168], [6.665, 0.788, 21.157], [4.948, 8.86, 17.736], [3.17, 6.043, 21.162], [-0.346, 0.792, 21.162], [1.535, -0.366, 19.339], [4.914, 4.632, 21.645], [-0.341, 8.763, 21.363], [6.664, 6.041, 21.166], [8.385, 9.456, 15.734], [3.16, 8.763, 21.356], [8.409, 3.192, 23.176], [8.651, 8.511, 14.125], [-0.117, 1.01, 19.112], [3.163, 7.294, 22.749], [1.376, 8.916, 17.53], [-0.339, 7.296, 22.756], [8.411, 4.633, 21.652], [1.586, 2.202, 19.714], [4.912, 0.749, 23.108], [6.661, 7.293, 22.753], [3.16, 0.788, 21.157], [-0.432, 2.831, 18.244], [6.663, 8.76, 21.358], [4.913, 5.999, 23.122], [8.322, 9.143, 17.709], [-0.34, 2.045, 22.746], [4.901, 4.758, 19.424], [4.912, 9.877, 21.639], [-0.337, 6.044, 21.171], [8.409, 8.444, 23.18], [1.41, 9.88, 21.645], [4.909, 3.191, 23.169], [6.771, 6.372, 19.035], [4.254, 1.017, 14.65], [8.315, 1.626, 11.995], [7.415, 2.49, 18.446], [1.41, 0.753, 23.113], [8.41, 9.881, 21.646], [5.596, 3.415, 18.14], [1.414, 4.634, 21.646], [9.625, 5.178, 17.379], [8.407, 0.75, 23.12], [-0.178, 7.593, 17.128], [2.623, 4.676, 17.492], [2.924, 2.157, 12.106], [8.184, 2.809, 14.067], [9.944, 6.238, 16.016], [8.477, 6.72, 15.073], [6.946, 4.909, 17.572], [6.042, 9.408, 11.672], [1.347, 3.407, 18.389], [5.822, -0.1, 14.471], [4.742, 9.141, 13.091], [6.778, 0.929, 19.261], [4.615, 5.355, 15.895], [10.131, 3.147, 14.327], [7.34, 1.279, 14.753], [7.442, 4.113, 15.284], [1.978, 2.004, 17.377], [1.585, 9.862, 15.791], [1.006, 4.198, 14.382], [8.594, 3.861, 18.121], [7.209, 9.23, 13.076], [6.205, 5.723, 13.529], [5.341, 9.072, 15.77]]}, "run_times": ["melt and quench of 2 cells with the learned potential PET-MAD, 64 runs (165 atoms): 2,112 to 6,407 s each on 4 vCPUs (AMD EPYC, Intel Xeon).", "r²SCAN relaxation, 128 runs (165 atoms): 99 to 1,020 s each on 16 vCPUs (AMD EPYC, Intel Xeon).", "HSE06 single point, 3 runs (165 atoms): 383 to 416 s each on 16 vCPUs (AMD EPYC)."]}